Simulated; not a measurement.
{"formula": "InSiO3", "space_group": "P-31m", "property": "lattice thermal conductivity", "of": {"temperature_K": 600}, "method": {"name": "the phonons' Boltzmann equation with three-phonon, four-phonon and isotope scattering, and wave-like tunnelling between branches, on forces from r²SCAN", "program": "The DFT code, phono3py 4.13 and FourPhonon 1.3, with our own scripts for the force constants", "known_error": "In our test of r²SCAN near 300 K on 44 crystals that are bonded in three dimensions, it lay typically 13% above single crystals' measured values and 50% above polycrystals', and one in ten was off by a factor of 2."}, "notes": ["The crystal is taken as perfectly ordered, and any mixing of its elements on one kind of site, as in a solid solution, would usually lower the conductivity, and greatly if their masses differ widely.", "The conductivity is a mean over directions, for the perfect lattice as it is at 0 K, whether or not that survives to this temperature.", "The force constants were fitted to the forces in 96 randomly displaced supercells, with Born charges found by perturbation theory with r²SCAN.", "The strongest bonds set the cubic forces' share, which says little of a loosely held atom.", "The carriers' medians are weighted by the heat that each mode carries, and that of the free path needn't be the product of the other two. These medians follow whichever modes still carry the heat, so more scattering can raise them.", "Branches are counted from the lowest at each wavevector.", "The phonons' mesh has 847 wavevectors, and a listed mode's share of the heat is that of all its equivalent wavevectors together. The modes nearest Γ also stand for the longer waves that the mesh misses, so their shares, and those of the lowest frequencies, depend on the mesh.", "Tunnelling between branches is in the conductivity, and is left out of the shares of the heat and of the medians.", "The grains' walls are taken to scatter every phonon. The values by axis within one grain have the bulk crystal's tunnelling.", "Wavevectors q are in the reciprocal axes of the conventional cell.", "The remaining notes are on the crystal's structure and ground state.", "The gap in r²SCAN is typically 20 to 30% too narrow, by our tests."], "values": {"conductivity_W_per_m_K": 11, "conductivity_by_axis_W_per_m_K": {"a": 12, "b": 12, "c": 8.4}, "isotopically_pure_conductivity_W_per_m_K": 11, "conductivity_in_100_nm_grains_W_per_m_K": 5.6, "conductivity_by_axis_within_one_100_nm_grain_W_per_m_K": {"a": 6.8, "b": 6.8, "c": 3.1}, "frequency_below_which_heat_is_carried_in_100_nm_grains_cm-1": {"50%": 74, "90%": 390}, "percent_of_heat_by_the_lowest_three_branches_in_100_nm_grains": 74, "lattice_thermal_diffusivity_mm2_per_s": 4.0, "isochoric_heat_capacity_MJ_per_m3_K": 2.75, "heat_carriers": {"median_free_path_nm": 120, "median_speed_km_per_s": 3.7, "median_lifetime_ps": 23, "percent_of_heat_capacity_that_carries_half_the_heat": 0.44}, "frequency_below_which_heat_is_carried_cm-1": {"50%": 56, "90%": 174}, "percent_of_heat_by_frequency_cm-1": {"0 to 50": 44, "50 to 100": 38, "100 to 150": 6, "150 to 200": 3, "200 to 250": 0, "250 to 300": 1, "300 to 350": 1, "350 to 400": 2, "over 400": 5}, "percent_of_heat_by_branch": {"1": 37, "2": 30, "3": 20, "4": 0, "5": 1, "6": 3, "7 to 30": 9}, "modes_that_carry_the_most_heat": [{"branch": 2, "at": "q = (1/11, 0, 1/7)", "equivalent_wavevectors": 12, "frequency_cm-1": 41, "speed_km_per_s": 4.2, "lifetime_ps": 69, "percent_of_heat": 7.6}, {"branch": 1, "at": "q = (1/11, 0, 1/7)", "equivalent_wavevectors": 12, "frequency_cm-1": 36, "speed_km_per_s": 4.2, "lifetime_ps": 56, "percent_of_heat": 6.5}, {"branch": 1, "at": "q = (1/11, 0, 0)", "equivalent_wavevectors": 6, "frequency_cm-1": 17, "speed_km_per_s": 2.5, "lifetime_ps": 240, "percent_of_heat": 5.4}, {"branch": 3, "at": "q = (1/11, 0, 1/7)", "equivalent_wavevectors": 12, "frequency_cm-1": 62, "speed_km_per_s": 6.2, "lifetime_ps": 21, "percent_of_heat": 5.2}, {"branch": 3, "at": "q = (1/11, 0, 0)", "equivalent_wavevectors": 6, "frequency_cm-1": 56, "speed_km_per_s": 7.2, "lifetime_ps": 25, "percent_of_heat": 4.9}, {"branch": 2, "at": "q = (1/11, 0, 0)", "equivalent_wavevectors": 6, "frequency_cm-1": 34, "speed_km_per_s": 4.4, "lifetime_ps": 62, "percent_of_heat": 4.6}, {"branch": 3, "at": "q = (0, 0, 1/7)", "equivalent_wavevectors": 2, "frequency_cm-1": 45, "speed_km_per_s": 6.2, "lifetime_ps": 69, "percent_of_heat": 3.4}, {"branch": 2, "at": "q = (1/11, 0, 3/7)", "equivalent_wavevectors": 12, "frequency_cm-1": 63, "speed_km_per_s": 5.3, "lifetime_ps": 22, "percent_of_heat": 2.9}], "heat_capacity_weighted_anharmonic_linewidth_percent_of_frequency": 2.2, "cubic_forces_at_classical_thermal_displacements_percent_of_harmonic": 16, "four_phonon_percent_of_heat_carrying_phonons_scattering": 5, "tunnelling_percent_of_conductivity": 5}, "structure": {"cell": {"a": 4.75, "c": 6.827}, "sites": [["In", "2e", 0, 0, 0.3007], ["Si", "2c", "1/3", "2/3", 0], ["O", "6k", 0.379, 0, 0.1437]], "relaxed_in": "r²SCAN", "starting_structure": "a calculated one from the Alexandria database"}, "ground_state": {"method": "r²SCAN", "program": "dft", "energy_above_hull_meV_per_atom": 74, "magnetic_order": "none"}, "notes_on_the_results": {"notes": ["The conductivity would be 6% higher without four-phonon scattering, and unchanged in the relaxation-time approximation.", "Our own correction for the longest sound waves, which phono3py's mesh samples poorly, gives 17% of the conductivity.", "Tunnelling isn't calculated again for the mean values without four-phonon scattering, with one isotope of each element and in grains, but is held at 0.50 W/(m K).", "By the fitted force constants, the lowest optical mode at Γ is 133 cm⁻¹, moving the atoms mostly perpendicular to c, with 97% of its kinetic energy on In; and the lowest mode of the waves that double the cell, at A, is 36 cm⁻¹, moving the atoms mostly perpendicular to c, with 59% of its kinetic energy on In, 26% on O and 15% on Si. Under 40 cm⁻¹ the fit can be off by tens of cm⁻¹, and can hide a weak instability.", "A separate calculation of its harmonic spectrum, by frozen waves, found no imaginary mode at its own wavevectors.", "The remaining notes are on the crystal's structure and ground state.", "The crystal's relaxation began in space group P-1 with 10 atoms in the primitive cell, and ended within 0.03 Å of the higher symmetry of space group P-31m."]}, "run_times": {"this_property": ["Drawing of randomly displaced supercells: 1 s on 4 vCPUs (Intel Xeon).", "r²SCAN single point, 89 runs: from 5 s (30 atoms, 2×2×2 k-mesh) to 52 s (40 atoms, 2×2×2 k-mesh) on 4 vCPUs, summing to 17 min.", "r²SCAN single point, 6 runs: from 5 s (50 atoms, 6 k-points) to 31 s (50 atoms, 12 k-points) on 16 vCPUs, summing to 74 s.", "r²SCAN single point, 5 runs: from 3 s (40 atoms, 2×2×2 k-mesh) to 3 s (50 atoms, 9 k-points) on one H100 GPU, summing to 14 s.", "r²SCAN DFPT permittivity and Born charges with their ground state (10 atoms, 75 k-points, further k-points of its own for the field's response): 48 s on 4 vCPUs (Intel Xeon Platinum 8375C).", "phono3py and FourPhonon, phonon Boltzmann transport with three-phonon scattering and randomly sampled four-phonon processes, after a fit of force constants to given forces (10 atoms, 847 three-phonon q-points): 2.6 min on 16 vCPUs (Intel Xeon).", "Together these used 2.2 vCPU-hours and 14 s of an H100."]}}